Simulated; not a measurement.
{"formula": "Na2PdF4", "space_group": "P2_1/c", "property": "effective masses", "method": {"name": "r²SCAN without spin–orbit coupling or phonons, as the bare bands' conductivity masses, averaged over each edge's carriers at 300 K", "program": "The DFT code and BoltzTraP2 26.3.1"}, "notes": ["A carrier's mass is the harmonic mean over directions.", "The distance to the next band is the least at one k-point, among the states within 0.1 eV of the edge.", "Values are capped at 50 mₑ. A heavier mass is only rough, and the interpolation's noise can make it far too light.", "Coordinates of k are in the reciprocal axes of the conventional cell.", "The remaining notes are on the crystal's structure and ground state.", "In our tests on compounds of Rh, Ir, Pd, Pt or Au with oxygen or a halogen, the gap in r²SCAN was typically 30 to 50% narrower than HSE06's, which may itself be too wide."], "caution": "Some of these results are doubtful; see the notes after them.", "structure": {"cell": {"a": 3.396, "b": 5.581, "c": 9.929, "beta": 93.99}, "sites": [["Na", "4e", 0.2795, 0.0437, 0.3488], ["Pd", "2a", 0, 0, 0], ["F", "4e", 0.2153, 0.1942, 0.5738], ["F", "4e", 0.2166, 0.6796, 0.661]], "relaxed_in": "r²SCAN", "starting_structure": "a calculated one from the Materials Project"}, "values": {"electron_mass_mₑ": 17, "electron_masses_by_direction_mₑ": {"along b": 5.9, "at 26° from [101]": "over 50", "at 26° from [10−1]": "over 50"}, "electron_density_of_states_mass_mₑ": 33, "effective_density_of_conduction_states_at_300_K_per_cm3": 4.8e+21, "conduction_bottom_at": "zone-boundary point k = (0, 0.5, 0)", "distance_to_the_next_conduction_band_eV": 0.0, "hole_mass_mₑ": 2.6, "hole_masses_by_direction_mₑ": {"along a": 0.93, "normal to the ab plane": 24, "along b": "over 50"}, "hole_density_of_states_mass_mₑ": 7.5, "effective_density_of_valence_states_at_300_K_per_cm3": 5.1e+20, "valence_top_at": "zone-boundary point k = (0.5, 0, 0)", "distance_to_the_next_valence_band_eV": 0.0}, "ground_state": {"method": "r²SCAN", "program": "dft", "energy_above_hull_meV_per_atom": 0, "magnetic_order": "none"}, "notes_on_the_results": {"notes": ["Electrons, whose edge lies at the zone-boundary point k = (0, 0.5, 0): 5.94 mₑ along b, 120 at 26° from [101] and 340 at 26° from [10−1], with a harmonic mean of 16.7. Their density-of-states mass, with all bands and valleys, is 33.3 mₑ. Two bands meet at the edge.", "Holes, whose edge lies at the zone-boundary point k = (0.5, 0, 0): 0.93 mₑ along a, 23.6 normal to the ab plane and 76 along b, with a harmonic mean of 2.64. Their density-of-states mass, with all bands and valleys, is 7.46 mₑ. At the edge's own wavevector, the next band lies 0.08 eV lower. Among the states within 0.1 eV of the edge, that vertical distance falls to zero.", "The gap of these bands, 1.75 eV, is well under HSE06's with spin–orbit coupling, 3.61, so their edges may be other states than the real ones, or have other shapes.", "The remaining notes are on the crystal's structure and ground state.", "One compound that might be among its lowest competing phases, Na₁₇Pd₁₅F₄₈ (from the Materials Project, space group P1, with 160 atoms in its primitive cell), went uncalculated, so the energy above the hull may be too low."], "on_the_method": {"known_error": "We have no test on bands as narrow as its electrons', whose masses depend strongly on the functional, and whose real carriers often hop as small polarons."}}, "run_times": {"this_property": ["r²SCAN single point with band energies, 5 runs (14 atoms, 48 k-points): from 5 s (bands at 84 k-points) to 20 s (bands at 320 k-points) on 16 vCPUs (AMD EPYC), summing to 76 s.", "r²SCAN single point with band energies (14 atoms, 48 k-points, bands at 1 k-point): 8 s on 4 vCPUs (AMD EPYC).", "BoltzTraP2, band interpolation and Boltzmann transport (14 atoms, 4 bands, 592 irreducible k-points): 6 s on 4 vCPUs (Intel Xeon).", "Together these used 21 vCPU-minutes."]}}